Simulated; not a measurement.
{"formula": "Gd3SbO7", "space_group": "Cmcm", "property": "dielectric response", "method": {"name": "r²SCAN finite displacements for the vibrations and the Born charges, by forces and Berry phases, and HSE06 perturbation theory for the electronic permittivity, at 0 K, in its magnetic order and averaged over that order's domains", "program": "dft", "known_error": "In our tests of this method on magnetic insulators in which HSE06 gave a value, most of them with a U, the electronic permittivity was typically 5% from the measured one (12 crystals, whose mean errors reached 10%), and the static one typically 7% (15, many measured at room temperature, whose mean errors reached 21%)."}, "notes": ["The indices and the reflectance, at normal incidence, hold well below the gap and above the vibrations, and the polarisability is by Clausius and Mossotti's relation. A single permittivity is a mean over directions, and the single index and the reflectance follow from the mean electronic permittivity. The principal indices are listed lowest first, and the birefringence is their spread.", "Tensors have x along a and y in the plane of a and b, and a Born tensor is that of the atom at its site's listed position, with a row for each direction of the field. An element's sites are numbered in the structure's order.", "The listed frequencies are harmonic, at Γ and transverse, with each degenerate set given once. Stability away from Γ wasn't calculated.", "The values leave out spin–orbit coupling.", "The remaining notes are on the crystal's structure and ground state.", "The gap in r²SCAN is typically 20 to 30% too narrow, by our tests.", "r²SCAN can choose the wrong magnetic order, or give one to a crystal that really has none."], "caution": "Some of these results are doubtful; see the notes after them.", "structure": {"cell": {"a": 7.505, "b": 10.64, "c": 7.556}, "sites": [["Gd", "4a", 0, 0, 0], ["Gd", "8g", 0.2343, 0.2659, 0.25], ["Sb", "4b", 0, 0.5, 0], ["O", "4c", 0, 0.1364, 0.25], ["O", "4c", 0, 0.4351, 0.25], ["O", "4c", 0, 0.8706, 0.25], ["O", "16h", 0.1939, 0.3765, 0.5296]], "relaxed_in": "r²SCAN", "starting_structure": "a calculated one from the Materials Project"}, "values": {"static_permittivity": 27.8, "electronic_permittivity": 3.89, "ionic_permittivity": 23.9, "refractive_index": 1.97, "principal_refractive_indices": [1.971, 1.972, 1.978], "birefringence": 0.007, "reflectance_below_the_gap": 0.107, "electronic_polarisability_Å3_per_formula_unit": 17.7, "static_permittivity_tensor": [[48.9, 0, 0], [0, 16.9, 0], [0, 0, 17.5]], "electronic_permittivity_tensor": [[3.88, 0, 0], [0, 3.91, 0], [0, 0, 3.89]], "born_charges_e": [{"site": "Gd1", "mean": 4.02, "tensor": [[3.7, 0, 0], [0, 3.82, 0.13], [0, 0.04, 4.55]]}, {"site": "Gd2", "mean": 3.94, "tensor": [[3.85, 0.28, 0], [0.38, 4.13, 0], [0, 0, 3.85]]}, {"site": "Sb", "mean": 4.88, "tensor": [[5.03, 0, 0], [0, 4.82, -0.39], [0, -0.72, 4.79]]}, {"site": "O1", "mean": -2.7, "tensor": [[-2.8, 0, 0], [0, -2.83, 0], [0, 0, -2.48]]}, {"site": "O2", "mean": -2.28, "tensor": [[-1.73, 0, 0], [0, -2.06, 0], [0, 0, -3.04]]}, {"site": "O3", "mean": -2.67, "tensor": [[-2.9, 0, 0], [0, -2.5, 0], [0, 0, -2.63]]}, {"site": "O4", "mean": -2.28, "tensor": [[-2.25, 0.42, -0.11], [0.41, -2.38, 0.14], [-0.17, 0.23, -2.22]]}], "infrared_active_frequencies_cm-1": [39, 88, 92, 122, 128, 149, 162, 162, 167, 187, 217, 238, 261, 262, 279, 282, 294, 335, 339, 354, 374, 416, 444, 451, 498, 516, 582, 626, 652, 713], "permittivity_that_each_adds": [11.2, 0.37, 0.44, 0.0, 0.51, 0.3, 0.06, 1.62, 0.74, 0.56, 0.05, 0.86, 0.05, 2.04, 1.57, 0.05, 0.37, 0.12, 0.7, 0.64, 0.72, 0.29, 0.02, 0.06, 0.08, 0.07, 0.09, 0.15, 0.1, 0.04], "other_optical_frequencies_cm-1": [38, 90, 99, 121, 131, 133, 158, 174, 175, 177, 182, 235, 291, 312, 321, 323, 353, 353, 369, 372, 376, 391, 440, 455, 462, 483, 529, 587, 609, 634, 660, 708, 770], "highest_polar_longitudinal_frequency_cm-1": 741}, "ground_state": {"method": "r²SCAN", "program": "dft", "energy_above_hull_meV_per_atom": 0, "magnetic_order": "antiferromagnetic", "kind_of_order_is_decided_in_this_method": false}, "notes_on_the_results": {"notes": ["Perturbation theory here doesn't take r²SCAN with spin, so the electronic permittivity is HSE06's, on the same structure. The field's k-mesh was a little too coarse. So HSE06's response is corrected by half of the change that PBEsol shows from that mesh to a converged one, since HSE06's electronic permittivity changed by about that share in our tests. Uncorrected, the mean electronic permittivity is 3.84.", "Of the 23.9 that the ions add to the mean permittivity, 11.2 comes from the vibration at 39 cm⁻¹ (kinetic energy 85% Gd) and 2.04 from that at 262 cm⁻¹ (87% O). The polar vibrations' mean frequency, weighted by what each adds and taken over inverse squares, is 56 cm⁻¹.", "The lowest optical vibration's kinetic energy is 95% Gd, and the highest one's 100% O.", "The structure's symmetry forbids piezoelectricity.", "For comparison, the crystal was relaxed again and calculated wholly in PBEsol. Its volume there is 1.4% smaller. Its gap on the k-mesh is then 2.77 eV. That gives a mean electronic permittivity of 4.66 and a static one of 27.5, with the lowest vibration at 40 cm⁻¹. That relaxation, and any run in PBEsol with phonons or Berry phases, count in this record's times, but not in its values.", "The remaining notes are on the crystal's structure and ground state.", "The magnetic order is undecided, since the lowest states are too close to rank with confidence."]}, "run_times": {"this_property": ["r²SCAN finite-difference Γ-point phonons with their ground state (22 atoms, 36 k-points, spin-polarised): 20 min on 16 vCPUs (AMD EPYC).", "r²SCAN single point with Berry-phase polarisation, 30 runs (22 atoms, 48 k-points, spin-polarised): 3.6 to 22 min each on 4 vCPUs, summing to 4.5 h.", "r²SCAN single point with Berry-phase polarisation, 7 runs (22 atoms, 48 k-points, spin-polarised): 82 s to 3.8 min each on 16 vCPUs, summing to 14 min.", "HSE06 single point (22 atoms, 8 k-points, spin-polarised): 33 s on 16 vCPUs (AMD EPYC 9R45).", "HSE06 DFPT permittivity and Born charges with their ground state (22 atoms, 8 k-points, spin-polarised): 21 min on 16 vCPUs (AMD EPYC).", "PBEsol single point, 2 runs (22 atoms, spin-polarised): 24 s (36 k-points) and 78 s (128 k-points) on 4 vCPUs (Intel Xeon 6975P-C).", "PBEsol single point (22 atoms, 128 k-points, spin-polarised): 18 s on 16 vCPUs (AMD EPYC 9R45).", "PBEsol single point with band energies, 3 runs (22 atoms, 128 k-points, spin-polarised): from 94 s (bands at 10 k-points) to 4.4 min (bands at 74 k-points) on 4 vCPUs (Intel Xeon), summing to 8.1 min.", "PBEsol single point with band energies (22 atoms, 128 k-points, bands at 74 k-points, spin-polarised): 5 s on one H100 GPU.", "PBEsol DFPT permittivity and Born charges with their ground state (22 atoms, 8 k-points, spin-polarised): 2.4 min on 4 vCPUs (AMD EPYC 9R45).", "PBEsol DFPT permittivity and Born charges with their ground state (22 atoms, 48 k-points, 4×4×4 k-mesh for the field's response in a reduced basis, spin-polarised): 2.2 min on one H100 GPU.", "PBEsol relaxation (22 atoms, 36 k-points, spin-polarised, 6 steps): 36 s on 4 vCPUs (AMD EPYC 9R45).", "PBEsol DFPT Γ-point phonons, permittivity and Born charges with their ground state (22 atoms, 60 k-points, 160-point k-mesh for the field's response in a reduced basis, spin-polarised): 32 min on 16 vCPUs (AMD EPYC).", "Together these used 42 vCPU-hours and 2.3 min of an H100."]}}